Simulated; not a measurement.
{"formula": "Al2GeS", "space_group": "I-42d", "property": "Raman spectrum", "method": {"name": "harmonic modes at Γ, from force constants, Born charges and Raman tensors by perturbation theory in r²SCAN, with Placzek's formula for a powder's areas at 532 nm and 300 K, off resonance", "program": "The DFT code, with our own scripts for the modes, their symmetries and their areas", "known_error": "In our tests on 40 insulators, half of 110 measured Raman lines were met within 1.4%, and nine in ten within 7%; the line of largest area was the one that is measured strongest in 8 of 10 crystals (whose spectra we took from memory), and no efficiency was set against a measured one."}, "notes": ["Strongest means of largest area. Widths aren't calculated, and a narrow line may stand taller.", "Only a few kinds of bond are examined in naming a mode's motion, so it may also stretch others.", "Stability away from Γ wasn't calculated.", "The remaining notes are on the crystal's structure and ground state.", "The gap in r²SCAN is typically 20 to 30% too narrow, by our tests."], "caution": "Some of these results are doubtful; see the notes after them.", "structure": {"cell": {"a": 5.563, "c": 11.317}, "sites": [["Al", "8d", 0.2485, 0.25, 0.125], ["Ge", "4a", 0, 0, 0], ["S", "4b", 0, 0, 0.5]], "relaxed_in": "r²SCAN", "starting_structure": "a calculated one from the Alexandria database"}, "values": {"lines_allowed_by_symmetry": 13, "strongest_line_cm-1": 318, "strongest_line_percent_of_area": 77, "strongest_line_efficiency_1e-9_per_cm_per_sr": 7500, "total_efficiency_1e-9_per_cm_per_sr": 9700, "lines": [{"frequency_cm-1": 104, "symmetry": "E", "area_percent_of_strongest": 2, "kinetic_energy_and_motion": "Ge 63%, Al 32%"}, {"frequency_cm-1": 142, "symmetry": "E", "area_percent_of_strongest": 13, "kinetic_energy_and_motion": "Al 63%, S 21%, Ge 16%"}, {"frequency_cm-1": 146, "symmetry": "B1", "area_percent_of_strongest": 2, "kinetic_energy_and_motion": "Ge 64%, Al 30%"}, {"frequency_cm-1": 156, "symmetry": "B2", "area_percent_of_strongest": "<1", "kinetic_energy_and_motion": "Al 42%, Ge 31%, S 27%"}, {"frequency_cm-1": 240, "symmetry": "E", "area_percent_of_strongest": "<1", "kinetic_energy_and_motion": "S 67%, Ge 30%"}, {"frequency_cm-1": 257, "symmetry": "B1", "area_percent_of_strongest": "<1", "kinetic_energy_and_motion": "S 90%; stretches Al–S"}, {"frequency_cm-1": 290, "symmetry": "B2", "area_percent_of_strongest": 1, "kinetic_energy_and_motion": "S 52%, Al 47%; stretches Al–S"}, {"frequency_cm-1": 302, "symmetry": "E", "area_percent_of_strongest": 4, "kinetic_energy_and_motion": "S 63%, Al 33%; stretches Al–S"}, {"frequency_cm-1": 318, "symmetry": "A1", "area_percent_of_strongest": 100, "kinetic_energy_and_motion": "Al 100%"}, {"frequency_cm-1": 324, "symmetry": "B1", "area_percent_of_strongest": 1, "kinetic_energy_and_motion": "Al 69%, Ge 26%; stretches Al–Ge"}, {"frequency_cm-1": 340, "symmetry": "E", "area_percent_of_strongest": 1, "kinetic_energy_and_motion": "Al 61%, S 21%, Ge 18%; stretches Al–S and Al–Ge"}, {"frequency_cm-1": 386, "symmetry": "E", "area_percent_of_strongest": 4, "kinetic_energy_and_motion": "Al 74%, Ge 24%; stretches Al–Ge"}, {"frequency_cm-1": 400, "symmetry": "B2", "area_percent_of_strongest": "<1", "kinetic_energy_and_motion": "Al 77%, Ge 22%; stretches Al–Ge"}], "optical_modes_by_where_symmetry_allows_them": {"Raman": "A1 + 3B1", "Raman and infrared": "3B2 + 6E", "neither Raman nor infrared": "2A2"}, "mean_electronic_permittivity": 8.9}, "ground_state": {"method": "r²SCAN", "program": "dft", "energy_above_hull_meV_per_atom": 41, "magnetic_order": "none"}, "notes_on_the_results": {"notes": ["In the vibration at 318 cm⁻¹, with the largest move of an atom taken as 0.1 Å, the first-order changes of length include +0.06 Å for Al–Ge (2.42 Å long) and −0.06 Å for Al–S (2.43 Å long).", "With a least direct gap of only 1.84 eV in r²SCAN, the Raman strengths are rough, and in our test a gap of 1.2 eV gave ZnO the wrong strongest line. They grow fast as a gap narrows, so any error in the gap shows in them, and a laser of 2.33 eV that is near the real gap, or above it, gives other strengths, by resonance.", "Polar modes are given at their transverse frequencies, with only the Raman area that is scattered within about 15 cm⁻¹ of those. Their longitudinal and oblique waves scatter at other frequencies, up to 428 cm⁻¹, and are left out of the lines, the total and the shares."]}, "run_times": {"this_property": ["r²SCAN DFPT Γ-point phonons, permittivity and Born charges with their ground state (8 atoms, 5×5×5 k-mesh, further k-points of its own for the field's response): 36 s on 4 vCPUs (AMD EPYC 9R45).", "r²SCAN DFPT Raman tensors and χ⁽²⁾ with their ground state (8 atoms, 4×4×4 k-mesh, 8×8×8 k-mesh for the density and further k-points of its own for the field's response): 88 s on 16 vCPUs (AMD EPYC).", "Together these used 26 vCPU-minutes."]}}